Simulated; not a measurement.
{"formula": "NaInSe2", "space_group": "R-3m", "property": "relaxed structure and ground state", "method": {"name": "r²SCAN0", "program": "dft", "in_general": "The crystal is relaxed with density functional theory in a plane-wave PAW code, using r²SCAN0, a hybrid of r²SCAN with a quarter of exact exchange, with spin. DFT starts from a learned potential's guess (PET-MAD or PET-OMat) where that lies near the starting structure, and from the starting structure too where the guess goes far. A few collinear magnetic orders are tried wherever a moment survives, and the relaxation keeps the starting symmetry unless such an order lowers it. All this is at 0 K, for perfectly ordered crystals, without zero-point energy, spin–orbit coupling, a Hubbard U or long-range dispersion forces. Here r²SCAN relaxes each crystal first and searches its magnetic orders. r²SCAN0 then relaxes it again on a coarser k-mesh, and its energy is corrected to the usual mesh by the change that r²SCAN shows between the two. In HSE06, where we tested it, that leaves an error of about 2 meV per atom in an insulator, and up to 20 in a metal. Where both functionals give a crystal no moments and a gap of over 0.15 eV, and r²SCAN shows that the coarser mesh displaces its structure, that is corrected in the same way.", "caveats": ["Here k is in the reciprocal axes of the conventional cell. r²SCAN0 is meant for wide gaps. In our tests, those that it put under 5 eV were 0.8 eV too wide on average."]}, "values": {"volume_Å3_per_atom": 23.71, "density_g_per_cm3": 5.18, "formation_energy_eV_per_atom": -1.079, "band_gap_eV": 2.84, "least_direct_gap_eV": 3.13, "magnetic_order": "none"}, "structure": {"cell": {"a": 3.975, "c": 20.799}, "sites": [["Na", "3a", 0, 0, 0], ["In", "3b", 0, 0, 0.5], ["Se", "6c", 0, 0, 0.24]], "relaxed_in": "r²SCAN0", "starting_structure": "a measured one from the Crystallography Open Database", "before_relaxation": {"space_group": "R-3m", "cell": {"a": 3.972, "c": 20.89}, "sites": [["Na", "3a", 0, 0, 0], ["In", "3b", 0, 0, 0.5], ["Se", "6c", 0, 0, 0.24]]}}, "measured": ["Measured at an unlisted temperature: a = 3.972 Å and c = 20.890 Å (Hoppe et al., Zeitschrift für anorganische und allgemeine Chemie 309, 49, 1961; COD 1537426). The relaxed volume is 0.3% smaller. In the measured cell, the relaxed fractional coordinates put every atom within 0.01 Å of its measured place."], "notes_on_the_results": {"notes": ["Relaxed NaInSe₂: space group R-3m, 4 atoms in the primitive cell, 23.71 Å³ per atom, 5.18 g/cm³", "Neighbours: Na has 6 Se at 3.01 Å [NaSe₆ octahedron, angles 83 to 97°]. In has 6 Se at 2.76 Å [InSe₆ octahedron]. Se has 3 In at 2.76 Å and 3 Na at 3.01 Å. The shortest Na–Na distance is 3.97 Å and In–In 3.97 Å.", "Formation energy: −1.079 eV per atom, from bcc Na (space group Im-3m), tetragonal In (space group I4/mmm) and trigonal Se (space group P3_121).", "Magnetism: no moments.", "r²SCAN had relaxed the crystal to 24.08 Å³ per atom.", "Band gap (r²SCAN0): 2.84 eV, indirect, from a point near k = (0, 0.14, 0.97) to the zone-boundary point k = (0, 0.5, 1). The least direct gap is 3.13 eV, at the zone-boundary point k = (0, 0.5, 1). On this structure r²SCAN's gap is 1.55 eV, and its least direct gap is 1.79 eV. Here k is in the reciprocal axes of the conventional cell. r²SCAN0 is meant for wide gaps. In our tests, those that it put under 5 eV were 0.8 eV too wide on average."]}, "run_times": {"this_calculation": ["r²SCAN single point, 4 runs (4 atoms): from 3 s (50 k-points) to 5 s (500 k-points) on 4 vCPUs (Intel Xeon), summing to 17 s.", "r²SCAN relaxation (4 atoms, 108 k-points, 5 steps): 9 s on 4 vCPUs (Intel Xeon).", "r²SCAN0 relaxation (4 atoms, 50 k-points, 5 steps): 55 s on 16 vCPUs (AMD EPYC).", "r²SCAN single point with band energies, 3 runs (4 atoms, 108 k-points): from 4 s (bands at 36 k-points) to 7 s (bands at 67 k-points) on 4 vCPUs (Intel Xeon), summing to 18 s.", "r²SCAN0 single point with band energies (4 atoms, 108 k-points, bands at 1 k-point): 11 s on 16 vCPUs (AMD EPYC).", "Together these used 21 vCPU-minutes."]}}